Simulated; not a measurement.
{"film": "amorphous La₂Si₂O₇", "guest": "Y", "charge": "+3", "method": "Plane-wave PAW DFT in our DFT code, at Γ, in fixed periodic cells with one added atom of the guest. Many starts were proposed by a learned potential, and r²SCAN found every structure here, with a cutoff of 330 eV, coarse grids and a held total spin. Energies are single points at those structures, with a free spin and the program's search for lower electronic states, in r²SCAN, r²SCAN+rVV10 and PBEsol at 570 eV, and in HSE06 and DD-PBE0 at 510 eV. (The cutoffs are smooth, and the program's warnings quote their upper ends, 10% higher.) Another method may prefer another site, spin or path than r²SCAN's. DD-PBE0 is PBE0 with 1/ε∞ of exact exchange, here 0.31. A full shell with a wide gap was tested for a magnetic state only in r²SCAN. There is no spin–orbit coupling, and no thermal or zero-point term. A cell's highest filled and lowest empty Kohn–Sham levels are given where they lie at the guest, shifted for its images, which can put them outside the gap.", "cells": "The film is modelled by 6 periodic cells, with no surface, which were chosen from 8 for a low energy, a wide gap and few dangling bonds. First the learned potential PET-MAD-S 1.6 quenched them from the melt at a median rate of about 70 K/ps, with springs to keep hot anions from pairing. r²SCAN, in an earlier build of our DFT code, then aged each by keeping whichever of over 100 local disturbances lowered it, and r²SCAN+rVV10 relaxed it to zero stress. This record uses 2 of them.", "check_against_measurements": "This film and charge haven't been checked. In the method's main check, which it missed, singly charged ions' barriers in SiO₂ and As₂Se₃ were about a quarter too low. Six looser comparisons were from 56% too low to 31% too high, and four disputed or doubtful measurements were missed by factors of 2 to 9.", "known_errors": "Cells' barriers scatter by a median 21% of their mean. A missed chain leaves a barrier too high, and a missed site too low. Searched twice as hard from another seed, 11 barriers under 2.8 eV moved by a mean of 7% (37% at worst). Higher ones are usually too high: 11 moved by a mean of 12% (39% at worst), mostly downwards. The RPA, at r²SCAN's structures, differed from 113 full shells' barriers by a mean of 4%, and VASP's r²SCAN from 14 barriers by 1%. In cells four times as large, 9 barriers at charge +1 moved by a mean of 1.4%, and 3 other saddles weren't found again. Real films have rarer and deeper traps, and other defects, than a few small cells do.", "film_alone": {"atoms_in_a_cell": {"La": 20, "O": 70, "Si": 20}, "density_g_per_cm3": 4.71, "r²SCAN_permittivity_at_Γ_as_a_median_of_three_cells": {"static": 13.55, "optical": 3.24}, "gap_at_Γ_eV": {"r²SCAN": 4.78, "r²SCAN+rVV10": 4.72, "PBEsol": 4.19, "HSE06": 6.01, "DD-PBE0": 7.32}}, "definitions": "A cell's barrier is the highest top on the lowest chain of hops found that takes the guest from its lowest site to a site at least 10 Å away, and counts from the lowest site. The search, in r²SCAN, pulled the guest from the low sites in many directions, ran elastic bands between some of them, converged the saddles that mattered, and relaxed to both sides of each. The other methods were run only at the first site and r²SCAN's one or two highest tops, so they can miss their own highest. It's that atom's own barrier, with no field and no other defect. The charge is the whole cell's, and the barrier has no correction for its images. The film's strain energy is that of its atoms as they stand, with the guest taken away, over the untouched film. Its lasting change compares the last site with the first, each emptied and relaxed. Two of the film's atoms count as bonded up to 0.33 Å over their covalent radii's sum, unless both are Si, Ge, B or P and they share two or more N, O or C neighbours. A bond is listed as broken or made only if their distance also changes by over 0.5 Å, and a metal's contacts with metals, Si or Ge aren't listed.", "this_charge's_mean_energy_over_the_stablest_at_mid-gap_eV": {"r²SCAN": 0.0, "HSE06": 0.0}, "methods_spread_percent_of_r²SCAN's": 10, "methods_agree_on_the_cells'_order": false, "rates": {"about": "log₁₀ of the rate a second of such a move, from each method's mean barrier, with an assumed prefactor of 10¹³ a second, no field, and the film and the charge unchanged. An error of 0.2 eV is 1.5 powers of ten at 400 °C.", "100 °C": {"r²SCAN": -31.6, "r²SCAN+rVV10": -31.8, "PBEsol": -27.2, "HSE06": -30.4, "DD-PBE0": -30.9, "r²SCAN's_slowest_and_fastest_cells": [-31.9, -31.3]}, "400 °C": {"r²SCAN": -11.7, "r²SCAN+rVV10": -11.9, "PBEsol": -9.3, "HSE06": -11.0, "DD-PBE0": -11.3, "r²SCAN's_slowest_and_fastest_cells": [-11.9, -11.6]}}, "by_cell": {"cell 2": {"search": "8 paths that a learned potential proposed, 480 pulls and 11 bands met 266 sites and 71 converged saddles, in 26,611 force calls, of which the last 5,392 gained little or nothing. It had gone on from a lower site that was found after it first ended.", "r²SCAN": {"lowest_site": {"film's_bonds_changed": {"broken": {"La–O": 19}, "made": {"La–O": 23}}, "guest's_Bader_charge_e": 2.32, "cell's_moment_μB": 0, "film's_strain_energy_eV": 7.44, "atoms_within_3.6_Å_of_the_guest_xyz": "O 1.78 0.63 1.11; O 0.24 -1.94 1.19; O 1.54 -0.94 -1.41; O -2.15 -0.89 -0.01; O -0.38 2.17 -0.80; O -0.57 0.73 2.42; O -1.33 -0.18 -2.33; Si -2.43 -1.11 -1.58; La 1.25 -0.86 3.16; Si 0.34 2.83 -2.09"}, "highest_top": {"distance_from_the_lowest_site_Å": 9.2, "film's_bonds_changed_since_then": {"broken": {"La–O": 30}, "made": {"La–O": 22}}, "guest's_Bader_charge_e": 2.26, "cell's_moment_μB": 0, "lowest_empty_level": {"over_the_film's_valence_edge_eV": 3.42, "share_on_the_guest": 0.35}, "film's_strain_energy_eV": 6.06}, "hops": [{"top_eV": 2.26, "next_site_eV": 1.04, "guest_moves_Å": 1.8, "film's_largest_move_Å": 3.1, "lesser_sites_passed": 3}, {"top_eV": 2.22, "top_is": "the highest point of a pull or a band, as no saddle converged", "next_site_eV": 1.26, "guest_moves_Å": 4.4, "film's_largest_move_Å": 2.3, "lesser_sites_passed": 3}, {"top_eV": 2.84, "next_site_eV": 0.87, "guest_moves_Å": 3.7, "film's_largest_move_Å": 2.6, "lesser_sites_passed": 3}, {"top_eV": 1.99, "next_site_eV": 1.35, "guest_moves_Å": 2.4, "film's_largest_move_Å": 1.4, "lesser_sites_passed": 3}, {"top_eV": 2.3, "top_is": "a site with next to no barrier beside it", "neighbours_at_the_top_Å": "O 2.12, O 2.31, O 2.33, O 2.38, O 2.58, O 2.63, O 3.04, La 3.05", "next_site_eV": 1.17, "neighbours_there_Å": "O 2.25, O 2.28, O 2.34, O 2.38, O 2.44, O 2.55, O 2.73", "guest_moves_Å": 3.7, "film's_largest_move_Å": 1.0, "lesser_sites_passed": 2}, {"top_eV": 3.33, "next_site_eV": 2.36, "guest_moves_Å": 3.6, "film's_largest_move_Å": 1.5}], "film's_bonds_changed_at_the_end": {"broken": {"La–O": 27}, "made": {"La–O": 21}}, "lasting_change_in_the_film_eV": -3.28}}}, "run_times": ["further relaxations at one charge, in r²SCAN at the searches' cutoff, in our DFT code, 2 runs (111 atoms): 81 to 101 s each on one H100.", "a stretch of the search for hops, in r²SCAN at the searches' cutoff, in our DFT code, 9 runs (111 atoms): 338 to 3,045 s each on one H100.", "searches for saddles and their ends with a learned potential, and not DFT, 8 runs (111 atoms): 413 to 882 s each on one shared H100.", "saddles from proposed paths, in r²SCAN at the searches' cutoff, in our DFT code, 4 runs (111 atoms): 106 to 298 s each on one H100.", "relaxations of the film with the guest taken out, in r²SCAN at the searches' cutoff, in our DFT code, 4 runs (110 atoms): 328 to 827 s each on 4 vCPUs (AMD EPYC 9755).", "single points in r²SCAN, with the search for lower states, in our DFT code, 9 runs (110 to 111 atoms): 76 to 805 s each on 8 vCPUs (AMD EPYC 9755).", "bands that could complete a lower chain, in r²SCAN at the searches' cutoff, in our DFT code, 2 runs (111 atoms): 22 to 54 s each on one H100.", "single points in r²SCAN, then r²SCAN+rVV10, then PBEsol, with the search for lower states, in our DFT code, 4 runs (111 atoms): 187 to 235 s each on 8 vCPUs (AMD EPYC 9755).", "single points in HSE06, then DD-PBE0, with the search for lower states, in our DFT code, 4 runs (111 atoms): 16 to 23 s each on one H100."]}